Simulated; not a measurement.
{"series": "On ScF₃(100) at its fivefold site, AlL₃ hands one L to one Sc atom, and leaves with one of the surface's halogen atoms", "what_changes": "the ligand L", "about": "These values are gathered from the members' own records, and the series may have further members that aren't given here. A pair of members is compared in the methods that have both. The methods disagree on it if two put it in opposite orders, each by more than any stated margin, and it's otherwise too close to tell if one is within that margin. Signs are counted likewise. A percentage is null where the mean size is within the margin. Agreement between methods doesn't show that they're right.", "quantities": [{"quantity": "the adsorption energy, in eV", "methods_and_checks": ["A model of a step in thermal atomic layer etching. Materials and reagents are varied systematically, so this pair needn't be a known or workable etch. A star marks what is bound to the surface. Each gas is the one written molecule, though some would condense or form dimers, as those of Al and Ga do strongly. Plane-wave PAW DFT on slabs in the DFT code, with no zero-point terms. A learned potential proposed the structures, r²SCAN+rVV10 converged them, and any other method is a single point on those. This sort missed our check against the temperatures at which chlorosilanes begin to exchange Cl for F on fluoride powders, which tests only an order. Over 14 cases, the path's highest point over the free reagent in r²SCAN+rVV10 put 16 of 22 like pairs (73%) in the measured order, where the mark was 75% and chance gives 50%. No other reagent or sort of surface was tested. Si(CH₃)₄, which doesn't react, lay above SiCl₄ on 5 of the 5 fluorides that have both values, where the mark was 5 of 6. No single step's measured barrier was found. RPBE has no dispersion term, so can put a state that dispersion binds, as it does a large adsorbed molecule, far too high. The methods' agreement is therefore also counted without it. A search with twice the effort and another seed led DFT to a highest saddle or a product over 0.1 eV lower in 8 of 28 repeated cases (by up to 1.19 eV), and to another sort of outcome in 3. On bare oxides alone, it found a lower one in 4 of 7. "], "members": [{"member": "CH₃", "note": "F* + Al(CH₃)₃ → CH₃* + AlF(CH₃)₂. The gas is bound as an adduct, by its Al to the surface's F. Its own record lists a doubt.", "r²SCAN+rVV10": -1.96, "HSE06-D3(BJ)": -1.8, "rev-vdW-DF2": -1.51, "RPBE": -0.4, "ωB97M-V": -1.9}, {"member": "C₂H₅", "note": "F* + Al(C₂H₅)₃ → C₂H₅* + AlF(C₂H₅)₂. The gas is bound as an adduct, by its Al to the surface's F. Its own record lists a doubt.", "r²SCAN+rVV10": -2.19, "HSE06-D3(BJ)": -2.09, "rev-vdW-DF2": -1.73, "RPBE": -0.36, "ωB97M-V": -2.13}], "agreement": {"margin": 0.03, "all methods but RPBE": {"on_each_member's_sign": {"agree": 2, "disagree": 0}, "on_each_pair's_order": {"agree": 1, "disagree": 0}}, "all methods": {"on_each_member's_sign": {"agree": 2, "disagree": 0}, "on_each_pair's_order": {"agree": 0, "disagree": 1}}, "HSE06-D3(BJ) against r²SCAN+rVV10": {"on_each_member's_sign": {"agree": 2, "disagree": 0}, "on_each_pair's_order": {"agree": 1, "disagree": 0}, "mean_difference": 0.13, "mean_absolute_difference_as_percent_of_the_mean_size": 6.3, "mean_absolute_difference_in_changes_between_members_as_percent_of_their_mean_size": 26.1}, "rev-vdW-DF2 against r²SCAN+rVV10": {"on_each_member's_sign": {"agree": 2, "disagree": 0}, "on_each_pair's_order": {"agree": 1, "disagree": 0}, "mean_difference": 0.455, "mean_absolute_difference_as_percent_of_the_mean_size": 21.9, "mean_absolute_difference_in_changes_between_members_as_percent_of_their_mean_size": 4.3}, "ωB97M-V against r²SCAN+rVV10": {"on_each_member's_sign": {"agree": 2, "disagree": 0}, "on_each_pair's_order": {"agree": 1, "disagree": 0}, "mean_difference": 0.06, "mean_absolute_difference_as_percent_of_the_mean_size": 2.9, "mean_absolute_difference_in_changes_between_members_as_percent_of_their_mean_size": 0.0}, "RPBE against r²SCAN+rVV10": {"on_each_member's_sign": {"agree": 2, "disagree": 0}, "on_each_pair's_order": {"agree": 0, "disagree": 1}, "mean_difference": 1.7, "mean_absolute_difference_as_percent_of_the_mean_size": 81.7, "mean_absolute_difference_in_changes_between_members_as_percent_of_their_mean_size": 117.4}}}, {"quantity": "the reaction energy, in eV", "methods_and_checks": ["A model of a step in thermal atomic layer etching. Materials and reagents are varied systematically, so this pair needn't be a known or workable etch. A star marks what is bound to the surface. Each gas is the one written molecule, though some would condense or form dimers, as those of Al and Ga do strongly. Plane-wave PAW DFT on slabs in the DFT code, with no zero-point terms. A learned potential proposed the structures, r²SCAN+rVV10 converged them, and any other method is a single point on those. This sort missed our check against the temperatures at which chlorosilanes begin to exchange Cl for F on fluoride powders, which tests only an order. Over 14 cases, the path's highest point over the free reagent in r²SCAN+rVV10 put 16 of 22 like pairs (73%) in the measured order, where the mark was 75% and chance gives 50%. No other reagent or sort of surface was tested. Si(CH₃)₄, which doesn't react, lay above SiCl₄ on 5 of the 5 fluorides that have both values, where the mark was 5 of 6. No single step's measured barrier was found. RPBE has no dispersion term, so can put a state that dispersion binds, as it does a large adsorbed molecule, far too high. The methods' agreement is therefore also counted without it. A search with twice the effort and another seed led DFT to a highest saddle or a product over 0.1 eV lower in 8 of 28 repeated cases (by up to 1.19 eV), and to another sort of outcome in 3. On bare oxides alone, it found a lower one in 4 of 7. "], "members": [{"member": "CH₃", "note": "F* + Al(CH₃)₃ → CH₃* + AlF(CH₃)₂. Its own record lists a doubt.", "r²SCAN+rVV10": 0.67, "HSE06-D3(BJ)": 0.79, "rev-vdW-DF2": 0.69, "RPBE": 0.9, "ωB97M-V": 0.65}, {"member": "C₂H₅", "note": "F* + Al(C₂H₅)₃ → C₂H₅* + AlF(C₂H₅)₂. The surface after is in the lowest form that was found with the ligand on that atom, and not the path's own. Its own record lists a doubt.", "r²SCAN+rVV10": 0.39, "rev-vdW-DF2": 0.6, "HSE06-D3(BJ)": 0.72, "ωB97M-V": 0.47}]}]}